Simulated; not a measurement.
{"material": "amorphous Si₀.₈Mg₀.₂O₁.₈ on SiGe", "family": "amorphous insulators on silicon, germanium and other cubic channels", "design": {"channel": "SiGe", "host": "Si", "guest": "Mg", "share": 0.2, "nitrogen": 0}, "what": "one periodic stack of amorphous Si₀.₈Mg₀.₂O₁.₈ and SiGe(001), with two interfaces", "formula": "Mg10Ge44O106Si84", "method": "A stack is periodic, with two abrupt interfaces on SiGe(001), and has no native oxide, interlayer, hydrogen or fixed charge. The insulator has just enough extra anions to take the electrons of the faces' cut bonds. The channel is an unstrained, ordered cell of eight atoms, and not a random alloy. The insulator was melted and quenched between the faces by the learned potential PET-MAD, with every mass set to 25 u, under restraints that keep the channel whole, its back bonds free of anions, the anions apart and the film unpolarised. Then r²SCAN relaxed it for up to about eight steps at one k-point, with the channel's inner planes held, and lined up the two sides by the potentials at their atoms. The insulator's edges are medians over 6 cells of the glass alone, which PET-MAD quenched and r²SCAN relaxed. They are from PBE0 with 1/ε∞ of exact exchange, in one snapshot of PET-MAD's zero-point and 300 K vibrations. The channel's edges are HSE06's at r²SCAN's lattice, with the valence edge raised as spin–orbit coupling raises r²SCAN's. The code is our DFT code, but for the channel's lattice and spin–orbit shift and the glass's ε∞, which are VASP's.", "check_against_measurements": {"summary": "This method failed its check, against internal photoemission from one group on 12 channels and photoemission from seven groups on silicon. Between channels, a change in the insulator's conduction edge over the channel's valence edge was 0.68 eV off (root mean square), where 0.5 was allowed and predicting no change gives 0.70. A change of insulator was 0.69 eV off for electrons, against 0.64, and 0.87 for holes, against 0.92. Without silica, both were about twice as far off as predicting no change. Against internal photoemission, the conduction edges of insulators other than silica lay 0.5 eV too low on silicon, on average, and 0.5 eV too high on germanium. Barriers for holes were 0.7 eV too high on average, and Al₂O₃'s and HfO₂'s on silicon 0.9 to 2.3 eV too high. Nine of the alloy channels weren't compared, SiGe among them. The channel's gap, which the barrier for electrons subtracts, is unchecked, as are the density, the permittivity and the bonds.", "properties": {}}, "caveats": ["The potential feels no long-range field, and it sets where the ions near the interface end up, and so the interface's dipole. Melting eight pairs again in r²SCAN moved their mean barriers by up to 0.7 eV, and the standard errors leave that out.", "A stack has a gap if r²SCAN gives it over 0.3 eV at its one k-point. The others are averaged in, and the mean is unsound if they are the majority.", "By our own rule, a cell is partly crystallised if its cations' strongest Bragg peak is over half a perfect crystal's. Glassy ones have 0.15 to 0.4 of it, and some lie between.", "The hybrid's gaps of these glasses can miss those of real films by about 2 eV either way. Silica's is 9.9 eV against a measured 8.9 (Afanas'ev and Stesmans, 2000)."], "this_stack": {"electron_barrier_ev": 2.344, "hole_barrier_ev": 5.482, "r2scan_gap_at_one_k_point_ev": 1.043}, "mean_of_all_stacks": {"electron_barrier_ev": 2.839, "hole_barrier_ev": 4.987, "percent_with_a_gap": 90.0}, "partly_crystallised": false, "strongest_bragg_peak_of_the_cations": 0.162, "mean_atom_of_the_channel_faces": {"bonds_to_insulator_anions": 2.062, "bonds_to_insulator_cations": 0.0, "bonds_along_the_face": 0.0, "share_with_under_four_bonds": 0.0}, "largest_force_left_ev_angstrom": 0.066, "quench_ps": 13.8, "structure_from_learned_potential": {"lattice_angstrom": [[11.106, 0.0, 0.0], [0.0, 11.106, 0.0], [0.0, 0.0, 33.473]], "sites_fractional": [["Si", 0.0394, 0.0083, 0.4178], ["Ge", 0.2316, 0.2318, 0.4177], ["Si", 0.0136, 0.506, 0.4107], ["Ge", 0.2347, 0.7166, 0.4083], ["Si", 0.5193, 0.0015, 0.4227], ["Ge", 0.7156, 0.2288, 0.4215], ["Si", 0.5317, 0.5134, 0.4176], ["Ge", 0.75, 0.713, 0.4153], ["Si", 0.119, 0.3648, 0.3727], ["Ge", 0.3836, 0.1163, 0.3787], ["Si", 0.1273, 0.8739, 0.3716], ["Ge", 0.3946, 0.6172, 0.3728], ["Si", 0.6179, 0.3673, 0.3743], ["Ge", 0.8812, 0.1195, 0.3815], ["Si", 0.6227, 0.8658, 0.3789], ["Ge", 0.8845, 0.6158, 0.3684], ["Si", 0.996, 0.2422, 0.3332], ["Ge", 0.2531, 0.0024, 0.3327], ["Si", 0.003, 0.7521, 0.3306], ["Ge", 0.2498, 0.4951, 0.3331], ["Si", 0.4974, 0.2448, 0.3331], ["Ge", 0.7485, 0.9976, 0.3364], ["Si", 0.5063, 0.7517, 0.3324], ["Ge", 0.7432, 0.494, 0.3317], ["Si", 0.1223, 0.125, 0.2903], ["Ge", 0.3778, 0.375, 0.2903], ["Si", 0.1223, 0.625, 0.2903], ["Ge", 0.3778, 0.875, 0.2903], ["Si", 0.6223, 0.125, 0.2903], ["Ge", 0.8778, 0.375, 0.2903], ["Si", 0.6223, 0.625, 0.2903], ["Ge", 0.8778, 0.875, 0.2903], ["Si", 0.0027, 0.0, 0.2488], ["Ge", 0.2472, 0.25, 0.2488], ["Si", 0.0027, 0.5, 0.2488], ["Ge", 0.2472, 0.75, 0.2488], ["Si", 0.5027, 0.0, 0.2488], ["Ge", 0.7472, 0.25, 0.2488], ["Si", 0.5027, 0.5, 0.2488], ["Ge", 0.7472, 0.75, 0.2488], ["Si", 0.1223, 0.375, 0.2074], ["Ge", 0.3778, 0.125, 0.2074], ["Si", 0.1223, 0.875, 0.2074], ["Ge", 0.3778, 0.625, 0.2074], ["Si", 0.6223, 0.375, 0.2074], ["Ge", 0.8778, 0.125, 0.2074], ["Si", 0.6223, 0.875, 0.2074], ["Ge", 0.8778, 0.625, 0.2074], ["Si", 0.0027, 0.25, 0.1659], ["Ge", 0.2472, 0.0, 0.1659], ["Si", 0.0027, 0.75, 0.1659], ["Ge", 0.2472, 0.5, 0.1659], ["Si", 0.5027, 0.25, 0.1659], ["Ge", 0.7472, 0.0, 0.1659], ["Si", 0.5027, 0.75, 0.1659], ["Ge", 0.7472, 0.5, 0.1659], ["Si", 0.1223, 0.125, 0.1244], ["Ge", 0.3778, 0.375, 0.1244], ["Si", 0.1223, 0.625, 0.1244], ["Ge", 0.3778, 0.875, 0.1244], ["Si", 0.6223, 0.125, 0.1244], ["Ge", 0.8778, 0.375, 0.1244], ["Si", 0.6223, 0.625, 0.1244], ["Ge", 0.8778, 0.875, 0.1244], ["Si", 0.0014, 0.0038, 0.083], ["Ge", 0.2498, 0.2476, 0.0861], ["Si", 0.9993, 0.5087, 0.0858], ["Ge", 0.2457, 0.7516, 0.0837], ["Si", 0.5008, 0.0054, 0.0817], ["Ge", 0.7504, 0.2507, 0.0808], ["Si", 0.5126, 0.4991, 0.082], ["Ge", 0.7416, 0.7548, 0.0812], ["Si", 0.127, 0.3812, 0.0519], ["Ge", 0.3795, 0.1437, 0.0406], ["Si", 0.1236, 0.8834, 0.0426], ["Ge", 0.3975, 0.6438, 0.0459], ["Si", 0.6361, 0.3828, 0.0364], ["Ge", 0.8919, 0.1342, 0.0389], ["Si", 0.6092, 0.8749, 0.0391], ["Ge", 0.888, 0.637, 0.0426], ["Si", 0.0119, 0.2869, 0.0045], ["Ge", 0.2505, 0.0095, 0.0014], ["Si", 0.9902, 0.7786, 0.0009], ["Ge", 0.2711, 0.4937, 0.016], ["Si", 0.5266, 0.2408, 0.9981], ["Ge", 0.7325, 0.0238, 0.0024], ["Si", 0.4231, 0.7954, 0.9928], ["Ge", 0.8024, 0.4902, 0.9974], ["O", 0.857, 0.3564, 0.64], ["O", 0.7162, 0.1499, 0.6435], ["Si", 0.9245, 0.2983, 0.6003], ["O", 0.5795, 0.1833, 0.8648], ["O", 0.718, 0.5398, 0.8794], ["Si", 0.9995, 0.3139, 0.8791], ["Si", 0.2489, 0.9076, 0.7544], ["Mg", 0.356, 0.7043, 0.8807], ["O", 0.9169, 0.4202, 0.8969], ["O", 0.4991, 0.4972, 0.8542], ["O", 0.6273, 0.4345, 0.6458], ["Si", 0.3878, 0.0733, 0.7709], ["Si", 0.5596, 0.459, 0.7398], ["Mg", 0.5808, 0.2511, 0.5116], ["Si", 0.8897, 0.7767, 0.5606], ["O", 0.9308, 0.4604, 0.4459], ["O", 0.4981, 0.4285, 0.7813], ["Si", 0.9581, 0.7909, 0.8667], ["O", 0.2861, 0.6514, 0.8327], ["O", 0.4046, 0.3712, 0.6326], ["Si", 0.7365, 0.8942, 0.7159], ["O", 0.485, 0.11, 0.516], ["Si", 0.1634, 0.7118, 0.817], ["O", 0.1694, 0.0345, 0.9543], ["O", 0.8812, 0.8413, 0.8286], ["O", 0.9343, 0.0622, 0.7983], ["Si", 0.488, 0.471, 0.654], ["Mg", 0.0648, 0.2861, 0.7168], ["O", 0.689, 0.0107, 0.5824], ["O", 0.0976, 0.7895, 0.8521], ["Mg", 0.2602, 0.3063, 0.7791], ["O", 0.8817, 0.8601, 0.981], ["O", 0.3936, 0.9463, 0.7401], ["O", 0.7007, 0.302, 0.4684], ["O", 0.7284, 0.1482, 0.7214], ["O", 0.4703, 0.6135, 0.6424], ["Si", 0.7674, 0.4717, 0.6436], ["Si", 0.6405, 0.8767, 0.5727], ["Si", 0.2026, 0.4995, 0.7272], ["O", 0.0174, 0.1948, 0.9078], ["O", 0.4926, 0.053, 0.8037], ["Si", 0.8311, 0.8906, 0.9361], ["O", 0.6051, 0.2384, 0.5748], ["Si", 0.8461, 0.5466, 0.9032], ["O", 0.0521, 0.9969, 0.6414], ["O", 0.6195, 0.1025, 0.4338], ["Si", 0.0686, 0.8701, 0.6191], ["O", 0.9357, 0.8887, 0.9027], ["Si", 0.8324, 0.9572, 0.8042], ["O", 0.1747, 0.5384, 0.9768], ["Si", 0.6133, 0.1087, 0.825], ["O", 0.1301, 0.5944, 0.4163], ["Si", 0.705, 0.1508, 0.5943], ["O", 0.8011, 0.5388, 0.6851], ["Si", 0.2024, 0.6598, 0.492], ["O", 0.5378, 0.5036, 0.9317], ["O", 0.26, 0.4858, 0.7709], ["O", 0.7269, 0.797, 0.9218], ["O", 0.2505, 0.1952, 0.9041], ["O", 0.4639, 0.9393, 0.4624], ["O", 0.7635, 0.4875, 0.5279], ["O", 0.2794, 0.7355, 0.4588], ["Si", 0.4593, 0.972, 0.5112], ["O", 0.0948, 0.2391, 0.7747], ["O", 0.9378, 0.1681, 0.6827], ["O", 0.9975, 0.9158, 0.4524], ["O", 0.9402, 0.8319, 0.6017], ["O", 0.0447, 0.2283, 0.6159], ["O", 0.2806, 0.3005, 0.4628], ["O", 0.5202, 0.758, 0.9589], ["Si", 0.4367, 0.4028, 0.9428], ["Si", 0.5818, 0.8136, 0.9189], ["O", 0.6558, 0.2199, 0.7947], ["Si", 0.1359, 0.7474, 0.6973], ["O", 0.6168, 0.1295, 0.9854], ["O", 0.8188, 0.9687, 0.6848], ["O", 0.1869, 0.8791, 0.7126], ["Si", 0.4648, 0.956, 0.6923], ["O", 0.1311, 0.1114, 0.4342], ["Mg", 0.7789, 0.4632, 0.4732], ["O", 0.7634, 0.0174, 0.9462], ["O", 0.3616, 0.7711, 0.5954], ["O", 0.2238, 0.3732, 0.7059], ["O", 0.5544, 0.8824, 0.5341], ["O", 0.0182, 0.7224, 0.7251], ["O", 0.2517, 0.0255, 0.7839], ["Si", 0.4595, 0.7557, 0.63], ["O", 0.424, 0.3647, 0.5238], ["O", 0.7883, 0.552, 0.6047], ["O", 0.7543, 0.7553, 0.7061], ["O", 0.9052, 0.3695, 0.9865], ["O", 0.3382, 0.406, 0.9081], ["O", 0.9358, 0.8539, 0.5226], ["O", 0.2286, 0.6579, 0.9105], ["Si", 0.9584, 0.7983, 0.4787], ["O", 0.8729, 0.2731, 0.7645], ["O", 0.3364, 0.314, 0.8351], ["O", 0.5035, 0.2703, 0.9483], ["O", 0.9519, 0.4093, 0.571], ["Mg", 0.5911, 0.1038, 0.9211], ["O", 0.2244, 0.6309, 0.7056], ["O", 0.0571, 0.6297, 0.7977], ["O", 0.6748, 0.3701, 0.7345], ["O", 0.1318, 0.3704, 0.8699], ["Si", 0.7993, 0.1125, 0.6805], ["O", 0.2319, 0.7103, 0.536], ["Si", 0.5776, 0.5581, 0.888], ["O", 0.7201, 0.0127, 0.8304], ["O", 0.7462, 0.7841, 0.5621], ["O", 0.9195, 0.6587, 0.8833], ["Si", 0.968, 0.2059, 0.7949], ["O", 0.3849, 0.4101, 0.9878], ["O", 0.4526, 0.4653, 0.4547], ["Si", 0.0579, 0.1351, 0.6532], ["Si", 0.3478, 0.4125, 0.4854], ["Mg", 0.3775, 0.5207, 0.8107], ["Mg", 0.5227, 0.3332, 0.8307], ["O", 0.6206, 0.5922, 0.7383], ["Si", 0.1898, 0.6677, 0.9548], ["Si", 0.2764, 0.826, 0.5606], ["O", 0.9421, 0.2652, 0.8381], ["O", 0.0514, 0.4902, 0.734], ["Si", 0.8552, 0.5197, 0.5619], ["O", 0.4284, 0.0831, 0.6764], ["O", 0.2884, 0.7487, 0.979], ["Si", 0.7321, 0.2531, 0.7539], ["O", 0.7789, 0.9161, 0.7619], ["O", 0.8102, 0.563, 0.9498], ["O", 0.3774, 0.2015, 0.751], ["O", 0.8338, 0.7433, 0.46], ["O", 0.1648, 0.8873, 0.584], ["O", 0.2473, 0.5188, 0.4931], ["O", 0.8477, 0.5983, 0.7591], ["Si", 0.266, 0.3187, 0.8777], ["O", 0.0613, 0.6949, 0.4826], ["O", 0.4667, 0.4502, 0.7025], ["O", 0.935, 0.6402, 0.554], ["O", 0.4217, 0.8339, 0.6698], ["O", 0.119, 0.2521, 0.9728], ["O", 0.6545, 0.5846, 0.4351], ["O", 0.5372, 0.9424, 0.9066], ["O", 0.3942, 0.9392, 0.9901], ["O", 0.3321, 0.9264, 0.5311], ["O", 0.5804, 0.819, 0.6132], ["Si", 0.9911, 0.6097, 0.7548], ["Mg", 0.4493, 0.3166, 0.5796], ["Si", 0.1385, 0.1636, 0.9342], ["O", 0.5363, 0.7041, 0.8867], ["Si", 0.7548, 0.62, 0.7217], ["O", 0.2178, 0.797, 0.7821], ["O", 0.1104, 0.7664, 0.6509], ["O", 0.599, 0.9353, 0.7096], ["Mg", 0.3333, 0.2352, 0.685], ["O", 0.0587, 0.7305, 0.9615], ["O", 0.1645, 0.1693, 0.6824], ["O", 0.8374, 0.1985, 0.58]]}, "structure_after_r2scan": {"lattice_angstrom": [[11.106, 0.0, 0.0], [0.0, 11.106, 0.0], [0.0, 0.0, 33.473]], "sites_fractional": [["Si", 0.0354, 0.007, 0.4157], ["Ge", 0.2272, 0.2291, 0.415], ["Si", 0.0112, 0.5047, 0.4095], ["Ge", 0.2317, 0.7164, 0.4067], ["Si", 0.5148, 0.9992, 0.4198], ["Ge", 0.7108, 0.2235, 0.4181], ["Si", 0.5268, 0.5108, 0.4147], ["Ge", 0.7428, 0.7124, 0.4128], ["Si", 0.1157, 0.3623, 0.372], ["Ge", 0.3803, 0.116, 0.3775], ["Si", 0.1244, 0.8717, 0.3707], ["Ge", 0.3911, 0.6183, 0.3716], ["Si", 0.6151, 0.364, 0.3727], ["Ge", 0.8787, 0.1188, 0.3807], ["Si", 0.6184, 0.8629, 0.3775], ["Ge", 0.8817, 0.6166, 0.368], ["Si", 0.9942, 0.241, 0.3323], ["Ge", 0.2507, 0.0, 0.3318], ["Si", 0.0006, 0.7507, 0.3299], ["Ge", 0.2471, 0.4927, 0.3327], ["Si", 0.4948, 0.2432, 0.3318], ["Ge", 0.7468, 0.9958, 0.3357], ["Si", 0.5038, 0.7499, 0.331], ["Ge", 0.7418, 0.4926, 0.331], ["Si", 0.1223, 0.125, 0.2903], ["Ge", 0.3778, 0.375, 0.2903], ["Si", 0.1223, 0.625, 0.2903], ["Ge", 0.3778, 0.875, 0.2903], ["Si", 0.6223, 0.125, 0.2903], ["Ge", 0.8778, 0.375, 0.2903], ["Si", 0.6223, 0.625, 0.2903], ["Ge", 0.8778, 0.875, 0.2903], ["Si", 0.0027, 0.0, 0.2488], ["Ge", 0.2472, 0.25, 0.2488], ["Si", 0.0027, 0.5, 0.2488], ["Ge", 0.2472, 0.75, 0.2488], ["Si", 0.5027, 0.0, 0.2488], ["Ge", 0.7472, 0.25, 0.2488], ["Si", 0.5027, 0.5, 0.2488], ["Ge", 0.7472, 0.75, 0.2488], ["Si", 0.1223, 0.375, 0.2074], ["Ge", 0.3778, 0.125, 0.2074], ["Si", 0.1223, 0.875, 0.2074], ["Ge", 0.3778, 0.625, 0.2074], ["Si", 0.6223, 0.375, 0.2074], ["Ge", 0.8778, 0.125, 0.2074], ["Si", 0.6223, 0.875, 0.2074], ["Ge", 0.8778, 0.625, 0.2074], ["Si", 0.0027, 0.25, 0.1659], ["Ge", 0.2472, 0.0, 0.1659], ["Si", 0.0027, 0.75, 0.1659], ["Ge", 0.2472, 0.5, 0.1659], ["Si", 0.5027, 0.25, 0.1659], ["Ge", 0.7472, 0.0, 0.1659], ["Si", 0.5027, 0.75, 0.1659], ["Ge", 0.7472, 0.5, 0.1659], ["Si", 0.1223, 0.125, 0.1244], ["Ge", 0.3778, 0.375, 0.1244], ["Si", 0.1223, 0.625, 0.1244], ["Ge", 0.3778, 0.875, 0.1244], ["Si", 0.6223, 0.125, 0.1244], ["Ge", 0.8778, 0.375, 0.1244], ["Si", 0.6223, 0.625, 0.1244], ["Ge", 0.8778, 0.875, 0.1244], ["Si", 0.9993, 0.0042, 0.0827], ["Ge", 0.2462, 0.2529, 0.085], ["Si", 0.9972, 0.5093, 0.0853], ["Ge", 0.2442, 0.7513, 0.0838], ["Si", 0.4988, 0.0058, 0.0812], ["Ge", 0.7493, 0.2513, 0.0803], ["Si", 0.5085, 0.501, 0.0815], ["Ge", 0.7382, 0.7561, 0.0806], ["Si", 0.1216, 0.3847, 0.0488], ["Ge", 0.3727, 0.1419, 0.0398], ["Si", 0.1178, 0.8795, 0.0422], ["Ge", 0.3896, 0.6401, 0.0439], ["Si", 0.6288, 0.3794, 0.0354], ["Ge", 0.8874, 0.1313, 0.0374], ["Si", 0.6022, 0.873, 0.0368], ["Ge", 0.8806, 0.6322, 0.0413], ["Si", 0.0042, 0.2847, 0.0035], ["Ge", 0.2461, 0.004, 0.0012], ["Si", 0.9839, 0.7727, 0.0003], ["Ge", 0.2615, 0.4981, 0.0107], ["Si", 0.5188, 0.2362, 0.9972], ["Ge", 0.7255, 0.0222, 0.0015], ["Si", 0.4183, 0.7965, 0.9937], ["Ge", 0.7936, 0.4829, 0.9962], ["O", 0.8314, 0.3468, 0.6359], ["O", 0.6928, 0.1406, 0.6417], ["Si", 0.9026, 0.2882, 0.5972], ["O", 0.5571, 0.1771, 0.8626], ["O", 0.7012, 0.5172, 0.875], ["Si", 0.9835, 0.2965, 0.8777], ["Si", 0.2312, 0.8846, 0.7558], ["Mg", 0.3447, 0.6379, 0.8784], ["O", 0.8982, 0.4029, 0.8937], ["O", 0.473, 0.5, 0.8515], ["O", 0.6031, 0.4287, 0.6412], ["Si", 0.3598, 0.0599, 0.7693], ["Si", 0.5349, 0.4468, 0.7357], ["Mg", 0.5725, 0.2497, 0.508], ["Si", 0.8747, 0.7637, 0.556], ["O", 0.927, 0.463, 0.4451], ["O", 0.477, 0.4195, 0.7781], ["Si", 0.9326, 0.7772, 0.8644], ["O", 0.2413, 0.6053, 0.8341], ["O", 0.382, 0.3627, 0.6274], ["Si", 0.7118, 0.8826, 0.7133], ["O", 0.4757, 0.1066, 0.5135], ["Si", 0.1393, 0.6902, 0.8156], ["O", 0.1604, 0.0289, 0.9546], ["O", 0.8518, 0.8302, 0.8274], ["O", 0.906, 0.0477, 0.7937], ["Si", 0.463, 0.4613, 0.6498], ["Mg", 0.0418, 0.2704, 0.7127], ["O", 0.6685, 0.0002, 0.5812], ["O", 0.0692, 0.7745, 0.8473], ["Mg", 0.2288, 0.2881, 0.7795], ["O", 0.8714, 0.8478, 0.9801], ["O", 0.3695, 0.9334, 0.7382], ["O", 0.6938, 0.2974, 0.4649], ["O", 0.7075, 0.1369, 0.7198], ["O", 0.4441, 0.6044, 0.6391], ["Si", 0.7437, 0.4633, 0.639], ["Si", 0.6232, 0.8663, 0.5699], ["Si", 0.1753, 0.4821, 0.7221], ["O", 0.0057, 0.1805, 0.907], ["O", 0.4644, 0.0442, 0.8021], ["Si", 0.8151, 0.8777, 0.9361], ["O", 0.5901, 0.2309, 0.5727], ["Si", 0.8277, 0.5294, 0.9004], ["O", 0.0175, 0.9877, 0.6357], ["O", 0.6182, 0.0959, 0.4317], ["Si", 0.0523, 0.8614, 0.6151], ["O", 0.9159, 0.8718, 0.9011], ["Si", 0.8046, 0.9435, 0.8016], ["O", 0.1972, 0.545, 0.9647], ["Si", 0.5856, 0.1, 0.8231], ["O", 0.1312, 0.59, 0.4146], ["Si", 0.6856, 0.1403, 0.5923], ["O", 0.7776, 0.5298, 0.6804], ["Si", 0.1922, 0.6585, 0.489], ["O", 0.5227, 0.493, 0.9279], ["O", 0.2343, 0.4615, 0.7652], ["O", 0.7086, 0.7855, 0.9232], ["O", 0.2383, 0.1885, 0.9029], ["O", 0.4547, 0.9382, 0.4593], ["O", 0.7378, 0.4708, 0.5244], ["O", 0.2733, 0.7356, 0.4576], ["Si", 0.4469, 0.9691, 0.508], ["O", 0.0664, 0.2225, 0.7705], ["O", 0.914, 0.1581, 0.6797], ["O", 0.9902, 0.918, 0.4511], ["O", 0.9304, 0.805, 0.5983], ["O", 0.0237, 0.2221, 0.6139], ["O", 0.2742, 0.3005, 0.4599], ["O", 0.4955, 0.7482, 0.9557], ["Si", 0.4225, 0.3938, 0.9413], ["Si", 0.5634, 0.8046, 0.9172], ["O", 0.6242, 0.2107, 0.7916], ["Si", 0.1139, 0.7342, 0.6942], ["O", 0.611, 0.1281, 0.9831], ["O", 0.7945, 0.9581, 0.6825], ["O", 0.1607, 0.8591, 0.7154], ["Si", 0.4414, 0.9453, 0.6905], ["O", 0.1294, 0.1079, 0.4321], ["Mg", 0.7703, 0.4588, 0.4692], ["O", 0.7551, 0.0085, 0.9454], ["O", 0.3437, 0.7707, 0.5923], ["O", 0.1938, 0.3613, 0.6975], ["O", 0.5377, 0.8756, 0.5314], ["O", 0.9882, 0.7045, 0.7168], ["O", 0.2274, 0.0055, 0.7835], ["Si", 0.44, 0.7469, 0.6267], ["O", 0.4165, 0.363, 0.5204], ["O", 0.7678, 0.5432, 0.6002], ["O", 0.7243, 0.7449, 0.7011], ["O", 0.8997, 0.3666, 0.9835], ["O", 0.3233, 0.4024, 0.9056], ["O", 0.9275, 0.8467, 0.5206], ["O", 0.2357, 0.7153, 0.9094], ["Si", 0.9501, 0.7982, 0.4757], ["O", 0.8432, 0.2651, 0.7652], ["O", 0.3169, 0.3083, 0.8331], ["O", 0.4881, 0.2614, 0.9468], ["O", 0.9286, 0.3973, 0.5671], ["Mg", 0.5754, 0.0956, 0.9207], ["O", 0.1994, 0.6163, 0.7028], ["O", 0.0335, 0.6226, 0.7904], ["O", 0.6497, 0.3576, 0.7304], ["O", 0.1138, 0.3575, 0.8677], ["Si", 0.7757, 0.1019, 0.6785], ["O", 0.2132, 0.7101, 0.5335], ["Si", 0.5648, 0.5502, 0.8849], ["O", 0.6923, 0.0036, 0.826], ["O", 0.7319, 0.7791, 0.558], ["O", 0.8968, 0.6422, 0.8793], ["Si", 0.9414, 0.1908, 0.7925], ["O", 0.3751, 0.4036, 0.9863], ["O", 0.446, 0.4652, 0.4519], ["Si", 0.033, 0.1231, 0.6497], ["Si", 0.3408, 0.4126, 0.4822], ["Mg", 0.348, 0.5009, 0.8057], ["Mg", 0.504, 0.3283, 0.829], ["O", 0.594, 0.5802, 0.7327], ["Si", 0.192, 0.6874, 0.9527], ["Si", 0.2601, 0.8262, 0.5572], ["O", 0.9278, 0.243, 0.837], ["O", 0.0243, 0.4745, 0.7296], ["Si", 0.8316, 0.5071, 0.5573], ["O", 0.4038, 0.0721, 0.6746], ["O", 0.2725, 0.76, 0.9851], ["Si", 0.7053, 0.2429, 0.7519], ["O", 0.7551, 0.8966, 0.7593], ["O", 0.7913, 0.5478, 0.9465], ["O", 0.343, 0.1871, 0.7491], ["O", 0.8236, 0.747, 0.4577], ["O", 0.1495, 0.8893, 0.581], ["O", 0.2405, 0.5186, 0.4907], ["O", 0.8211, 0.5878, 0.7542], ["Si", 0.2494, 0.311, 0.8765], ["O", 0.0518, 0.6936, 0.4782], ["O", 0.442, 0.4355, 0.6983], ["O", 0.9104, 0.6259, 0.5466], ["O", 0.4032, 0.8238, 0.667], ["O", 0.1087, 0.2506, 0.9704], ["O", 0.6503, 0.5813, 0.4323], ["O", 0.5302, 0.936, 0.9039], ["O", 0.3913, 0.9419, 0.9876], ["O", 0.3177, 0.9257, 0.5278], ["O", 0.5642, 0.8035, 0.6098], ["Si", 0.9644, 0.5966, 0.7489], ["Mg", 0.4339, 0.3083, 0.5751], ["Si", 0.1277, 0.1554, 0.934], ["O", 0.5264, 0.6943, 0.8843], ["Si", 0.7284, 0.6098, 0.7169], ["O", 0.2205, 0.7708, 0.7842], ["O", 0.1037, 0.7657, 0.648], ["O", 0.5753, 0.9283, 0.7082], ["Mg", 0.3063, 0.2214, 0.6824], ["O", 0.0518, 0.7232, 0.9609], ["O", 0.1407, 0.1492, 0.6793], ["O", 0.8199, 0.1829, 0.5781]]}, "definitions": "The barrier for holes is the channel's valence edge less the insulator's, and that for electrons is the insulator's conduction edge less the channel's. By our own rule, the glass's valence edge passes over one filled level for every 20 anions, which in oxides usually puts it 0.2 to 0.7 eV under the highest, and with nitrogen can put it further. Its conduction edge passes over up to as many empty levels that are spread over fewer than ten atoms.", "run_times": ["r²SCAN and HSE06 on the channel's crystal in our DFT code (8 atoms): 40 s on 16 vCPUs (AMD EPYC).", "melt, quench and vibrations of the glass with PET-MAD, 6 runs (112 atoms): 4,597 to 8,632 s each on 4 vCPUs (AMD EPYC).", "r²SCAN relaxation of the glass in our DFT code, 6 runs (112 atoms): 106 to 1,488 s each on 16 vCPUs (AMD EPYC, Intel Xeon).", "levels of the glass in our DFT code, once with HSE06 and twice with dielectric-dependent PBE0, 6 runs (112 atoms): 199 to 477 s each on 16 vCPUs (AMD EPYC, Intel Xeon).", "melt and quench of the insulator on the channel with PET-MAD, 10 runs (244 atoms): 1,240 to 1,732 s each on 16 vCPUs (AMD EPYC).", "r²SCAN relaxation of the stack in our DFT code, 10 runs (244 atoms): 248 to 652 s each on 16 vCPUs (AMD EPYC, Intel Xeon)."]}